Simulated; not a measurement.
{"formula": "SiO2", "space_group": "C2/m", "property": "refractive index and optical absorption", "method": {"name": "r²SCAN by independent particles, moved to HSE06's gap, without excitons, local fields, phonons or spin–orbit coupling", "program": "dft", "known_error": "In our tests on 54 crystals with direct gaps over 1.2 eV, it missed the refractive index measured below the gap by 3% on average, while Abbe numbers were about a quarter too high, and absorption near the edge was often only half the measured."}, "notes": ["The onsets share the error of HSE06's gap. In our tests on 19 crystals other than halides to which it gave over 6 eV, HSE06 missed the measured gap, mostly an edge of absorption, by 0.65 eV on average, and was usually too narrow.", "The remaining notes are on the crystal's structure and ground state.", "The gap in r²SCAN is typically 20 to 30% too narrow, by our tests."], "caution": "The crystal's structure or ground state is in some doubt; see the notes after the results.", "values": {"refractive_index_at_long_wavelengths": 1.42, "electronic_permittivity": 2.01, "refractive_index_at_589_nm": 1.42, "birefringence_at_long_wavelengths": 0.002, "birefringence_at_589_nm": 0.002, "abbe_number": 88, "onset_of_direct_absorption_at_1_per_μm_eV": 9.11, "onset_above_band_gap_eV": 1.59, "onset_of_direct_absorption_at_10_per_μm_eV": 9.47, "direct_absorption_at_589_nm_per_μm": 0, "efficiency_of_an_ideal_solar_cell_0.5_μm_thick_by_direct_absorption_percent": 0.0}, "measured": ["Measured on SiO2 (α-quartz, P3121): electronic permittivity 2.4.", "Measured on SiO2 (amorphous): electronic permittivity 2.15 (high-frequency dielectric constant).", "Measured on SiO2 (quartz, P3121): refractive index 1.5 (rounded).", "Measured on SiO2 (quartz): refractive index 1.544 (at 589 nm, uniaxial crystal).", "Measured on SiO2 (phase not stated): refractive index 1.54 (powder, filler pigment).", "Measured on SiO2 (quartz, P3121): size of the birefringence 0.009 (amethyst quartz).", "Measured on SiO2 (phase not stated): size of the birefringence 0.009."], "structure": {"cell": {"a": 9.624, "b": 30.754, "c": 7.356, "beta": 91.68}, "sites": [["Si", "4g", 0, 0.0808, 0], ["Si", "8j", 0.0089, 0.2294, 0.2857], ["Si", "8j", 0.1208, 0.0496, 0.3689], ["Si", "8j", 0.1602, 0.378, 0.5269], ["Si", "8j", 0.1898, 0.1525, 0.8323], ["Si", "8j", 0.1967, 0.3014, 0.8208], ["O", "4h", 0, 0.0666, 0.5], ["O", "4h", 0, 0.2384, 0.5], ["O", "4h", 0, 0.3921, 0.5], ["O", "4i", 0.1624, 0, 0.419], ["O", "8j", 0.0643, 0.0507, 0.1605], ["O", "8j", 0.0635, 0.1835, 0.7638], ["O", "8j", 0.0654, 0.2691, 0.8203], ["O", "8j", 0.1241, 0.1101, 0.9241], ["O", "8j", 0.1684, 0.2272, 0.2272], ["O", "8j", 0.174, 0.339, 0.6715], ["O", "8j", 0.2127, 0.3225, 0.0204], ["O", "8j", 0.2178, 0.3617, 0.3354], ["O", "8j", 0.2458, 0.4196, 0.6018]], "relaxed_in": "r²SCAN", "starting_structure": "a calculated one from the Materials Project"}, "ground_state": {"method": "r²SCAN", "program": "dft", "energy_above_hull_meV_per_atom": 15, "magnetic_order": "none"}, "notes_on_the_results": {"notes": ["Every transition is moved up by 1.10 eV, which makes the least direct gap 7.59 eV, as in HSE06. The band gap in HSE06 is 7.53 eV, and without phonons nothing is absorbed between the two.", "The transition across r²SCAN's least direct gap, at Γ, is forbidden or nearly so: its Kane energy 2|p|²/m is under 0.01 eV. The first transition at that point whose mean Kane energy is 1 eV or more lies 1.65 eV higher.", "Direct absorption that is under 1 per μm, but can still matter in a thick piece, begins at the least direct gap of 7.59 eV.", "The polarisations' onsets lie close together: their spread, from where one reaches 1 per μm to where all do, is 0.08 eV.", "Up to 15 eV, the mean ε₂, smoothed by 0.1 eV, has a peak of 2.5 at 12.1 eV.", "The remaining notes are on the crystal's structure and ground state.", "The crystal lies 15 meV per atom above another structure of this formula, a measured one (COD 9005017) in space group P3_221."]}, "run_times": {"this_property": ["HSE06 single point with band energies (66 atoms, 6 k-points, bands at 5 k-points): 47 s on 32 vCPUs (AMD EPYC).", "r²SCAN single point with independent-particle optics (66 atoms, 15 k-points, 411 bands, k·p interpolation between the k-points): 87 s on 16 vCPUs (AMD EPYC).", "r²SCAN single point with independent-particle optics (66 atoms, 15 k-points, 1 k-point for the optics, 147 empty bands): 40 s on 16 vCPUs (AMD EPYC).", "Together these used 59 vCPU-minutes."]}}